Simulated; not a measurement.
{"formula": "NaEuAsS4", "space_group": "Ama2", "property": "lattice thermal conductivity", "of": {"temperature_K": 300}, "method": {"name": "the phonons' Boltzmann equation with three-phonon, four-phonon and isotope scattering but none by spins, and wave-like tunnelling between branches, on forces from r²SCAN", "program": "The DFT code, phono3py 4.13 and FourPhonon 1.3, with our own scripts for the force constants", "known_error": "In our test of r²SCAN near 300 K on 7 crystals with such strongly damped phonons, it was typically a factor of 1.4 from the measured value, and mostly too low. None of those was a metal or a magnet, or held hydrogen."}, "notes": ["The conductivity is a mean over directions, for the perfect lattice as it is at 0 K, whether or not that survives to this temperature.", "The force constants were fitted to the forces in 50 randomly displaced supercells, without the long-range forces of Born charges, for which the crystal's gap in r²SCAN is too narrow.", "The forces are those of the antiferromagnetic state that was calculated, at 0 K. Heat that the spins carry is left out, and so is their scattering of phonons. That scattering would lower the lattice's part, above all where the spins are disordered. In our test at 300 K, MnF₂, MnO and MnTe, and NiO and Fe₂O₃ with a U, came out at 0.7 to 1.4 times their measured conductivities, but Cr₂O₃ at 3.4 times.", "The strongest bonds set the cubic forces' share, which says little of a loosely held atom.", "The carriers' medians are weighted by the heat that each mode carries, and that of the free path needn't be the product of the other two. These medians follow whichever modes still carry the heat, so more scattering can raise them.", "Branches are counted from the lowest at each wavevector.", "The phonons' mesh has 450 wavevectors, and a listed mode's share of the heat is that of all its equivalent wavevectors together. The modes nearest Γ also stand for the longer waves that the mesh misses, so their shares, and those of the lowest frequencies, depend on the mesh. The four-phonon rates are sampled at random, so the lifetime and share of a mode that is scattered mostly that way can be far off.", "Tunnelling between branches is in the conductivity, and is left out of the shares of the heat and of the medians.", "An element's sites are numbered in the order in which the structure lists them.", "The heat capacity and the diffusivity too are the vibrations' alone.", "Wavevectors q are in the reciprocal axes of the conventional cell.", "The remaining notes are on the crystal's structure and ground state.", "r²SCAN can make the volume of a compound of divalent Eu 5% too small.", "r²SCAN puts europium's filled 4f states too high, so the real gap may be much wider than r²SCAN's.", "r²SCAN can choose the wrong magnetic order, or give one to a crystal that really has none."], "caution": "Some of these results are doubtful; see the notes after them.", "structure": {"cell": {"a": 9.979, "b": 9.964, "c": 6.784}, "sites": [["Na", "4b", 0.25, 0.1871, 0], ["Eu", "4a", 0, 0, 0.449], ["As", "4b", 0.25, 0.2836, 0.4741], ["S", "4b", 0.25, 0.0892, 0.6277], ["S", "4b", 0.25, 0.4353, 0.7102], ["S", "8c", 0.0688, 0.2847, 0.2927]], "relaxed_in": "r²SCAN", "starting_structure": "a measured one from the Crystallography Open Database"}, "values": {"conductivity_W_per_m_K": 0.58, "conductivity_by_axis_W_per_m_K": {"a": 0.54, "b": 0.63, "c": 0.56}, "isotopically_pure_conductivity_W_per_m_K": 0.58, "conductivity_in_100_nm_grains_W_per_m_K": 0.49, "conductivity_by_axis_within_one_100_nm_grain_W_per_m_K": {"a": 0.44, "b": 0.54, "c": 0.48}, "frequency_below_which_heat_is_carried_in_100_nm_grains_cm-1": {"50%": 32, "90%": 98}, "percent_of_heat_by_the_lowest_three_branches_in_100_nm_grains": 64, "lattice_thermal_diffusivity_mm2_per_s": 0.37, "isochoric_heat_capacity_MJ_per_m3_K": 1.58, "heat_carriers": {"median_free_path_nm": 13, "median_speed_km_per_s": 2.0, "median_lifetime_ps": 6.6, "percent_of_heat_capacity_that_carries_half_the_heat": 0.36}, "frequency_below_which_heat_is_carried_cm-1": {"50%": 27, "90%": 88}, "percent_of_heat_by_frequency_cm-1": {"0 to 20": 21, "20 to 40": 45, "40 to 60": 18, "60 to 80": 5, "80 to 100": 4, "100 to 120": 2, "120 to 140": 0, "140 to 160": 0, "160 to 180": 1, "over 180": 4}, "percent_of_heat_by_branch": {"1": 19, "2": 27, "3": 24, "4": 8, "5": 6, "6": 2, "7 to 42": 14}, "modes_that_carry_the_most_heat": [{"branch": 3, "at": "q = (0, 1/5, 0)", "equivalent_wavevectors": 2, "frequency_cm-1": 25, "speed_km_per_s": 3.7, "lifetime_ps": 19, "percent_of_heat": 6.4}, {"branch": 3, "at": "q = (1/5, 0, 0)", "equivalent_wavevectors": 2, "frequency_cm-1": 25, "speed_km_per_s": 3.4, "lifetime_ps": 20, "percent_of_heat": 5.8}, {"branch": 2, "at": "q = (1/5, 1/5, 1/9)", "equivalent_wavevectors": 8, "frequency_cm-1": 25, "speed_km_per_s": 2.1, "lifetime_ps": 11, "percent_of_heat": 3.4}, {"branch": 2, "at": "q = (0, 0, 1/9)", "equivalent_wavevectors": 2, "frequency_cm-1": 12, "speed_km_per_s": 2.1, "lifetime_ps": 40, "percent_of_heat": 3.3}, {"branch": 3, "at": "q = (0, 0, 1/9)", "equivalent_wavevectors": 2, "frequency_cm-1": 22, "speed_km_per_s": 3.9, "lifetime_ps": 11, "percent_of_heat": 3.0}, {"branch": 2, "at": "q = (1/5, 1/5, 0)", "equivalent_wavevectors": 4, "frequency_cm-1": 21, "speed_km_per_s": 2.1, "lifetime_ps": 16, "percent_of_heat": 2.9}, {"branch": 2, "at": "q = (0, 1/5, 1/9)", "equivalent_wavevectors": 4, "frequency_cm-1": 20, "speed_km_per_s": 2.3, "lifetime_ps": 14, "percent_of_heat": 2.9}, {"branch": 1, "at": "q = (1/5, 0, 1/9)", "equivalent_wavevectors": 4, "frequency_cm-1": 17, "speed_km_per_s": 1.8, "lifetime_ps": 22, "percent_of_heat": 2.8}], "heat_capacity_weighted_anharmonic_linewidth_percent_of_frequency": 5.7, "cubic_forces_at_classical_thermal_displacements_percent_of_harmonic": 20, "four_phonon_percent_of_heat_carrying_phonons_scattering": 22, "tunnelling_percent_of_conductivity": 23}, "ground_state": {"method": "r²SCAN", "program": "dft", "energy_above_hull_meV_per_atom": 14, "magnetic_order": "antiferromagnetic"}, "notes_on_the_results": {"notes": ["The conductivity would be 28% higher without four-phonon scattering, and unchanged in the relaxation-time approximation.", "Our own correction for the longest sound waves, which phono3py's mesh samples poorly, gives 15% of the conductivity.", "The grains' walls are taken to scatter every phonon. The conductivity in grains includes 0.13 W/(m K) of tunnelling, which was calculated again with the walls' scattering added to the modes' widths. The values by axis within one grain include tunnelling.", "Tunnelling isn't calculated again for the mean values without four-phonon scattering and with one isotope of each element, but is held at 0.13 W/(m K).", "By the fitted force constants, the lowest optical mode at Γ is 40 cm⁻¹, with 37% of its kinetic energy on Na, 35% on Eu and 26% on S (24% on S3); and the lowest mode of the waves that double the cell, at q = (0, 1/2, 1/2), is 28 cm⁻¹, with 42% of its kinetic energy on Eu, 34% on Na and 24% on S (19% on S3). Under 40 cm⁻¹ the fit can be off by tens of cm⁻¹, and can hide a weak instability. A mode can be low because its atoms are heavy, so these shares needn't show which atom is held most loosely.", "At 300 K its phonons are strongly damped. Heat then also shifts their frequencies, which is left out, and can change the value by a third or more.", "A separate calculation of its harmonic spectrum, by frozen waves, found no imaginary mode at its own wavevectors."]}, "run_times": {"this_property": ["Drawing of randomly displaced supercells: 2 s on 4 vCPUs (Intel Xeon).", "r²SCAN single point, 54 runs (spin-polarised): from 70 s (84 atoms, 2×2×2 k-mesh) to 9.3 min (140 atoms, 18 k-points) on 16 vCPUs (AMD EPYC), summing to 3.2 h.", "phono3py and FourPhonon, phonon Boltzmann transport with three-phonon scattering and randomly sampled four-phonon processes, after a fit of force constants to given forces (14 atoms, 450 three-phonon q-points): 3.1 min on 16 vCPUs (AMD EPYC).", "Together these used 52 vCPU-hours."]}}